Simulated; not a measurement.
{"formula": "Rb2WBr6", "space_group": "C2/m", "property": "refractive index and optical absorption", "method": {"name": "r²SCAN+U+rVV10 by independent particles, moved to HSE06's gap, without excitons, local fields, phonons or spin–orbit coupling", "program": "dft", "known_error": "We have no test on magnets, and in our tests on 54 other crystals with direct gaps over 1.2 eV, it missed the refractive index measured below the gap by 3% on average."}, "notes": ["Those differ slightly, which adds to the error of any difference between the runs, and can by itself fail a check.", "In a magnet one shift for all transitions is crude, and those within an ion's own shell, which colour many such crystals, are missing. If p, d or f levels of W form a band edge, spin–orbit coupling mixes them, which can brighten a weak or forbidden transition, though not one that parity forbids, and can shrink the spread between polarisations.", "Spin–orbit coupling, which is left out, may change the gap and this spectrum.", "The onsets share the error of HSE06's gap. In our one test on a magnet of a 4d or 5d metal HSE06's gap was about 2 eV wider than the measured one, and in 44 magnetic insulators of 3d metals it missed by 0.7 eV on average.", "The remaining notes are on the crystal's structure and ground state.", "The magnetic orders were compared without spin–orbit coupling, which is strong on W, and can change which is lowest.", "r²SCAN+U+rVV10 can choose the wrong magnetic order, or give one to a crystal that really has none.", "With a U, an order of the d orbitals can distort a crystal far more than it really does."], "caution": "Some of these results are doubtful; see the notes after them.", "values": {"refractive_index_at_long_wavelengths": 2.06, "electronic_permittivity": 4.25, "refractive_index_at_589_nm": 2.37, "refractive_index_at_589_nm_by_polarisation": {"at 20° from a": 2.28, "along b": 2.36, "at 15° from c": 2.48}, "abbe_number": null, "onset_of_direct_absorption_at_1_per_μm_eV": 1.44, "onset_above_band_gap_eV": 0.26, "onset_of_direct_absorption_at_10_per_μm_eV": 3.15, "direct_absorption_at_589_nm_per_μm": 7.3, "efficiency_of_an_ideal_solar_cell_0.5_μm_thick_by_direct_absorption_percent": 19.0}, "structure": {"cell": {"a": 12.842, "b": 7.371, "c": 7.375, "beta": 124.73}, "sites": [["Rb", "4i", 0.2499, 0, 0.7493], ["W", "2a", 0, 0, 0], ["Br", "4i", 0.2426, 0, 0.2425], ["Br", "8j", 0.0002, 0.2444, 0.7558]], "relaxed_in": "r²SCAN+U+rVV10 (U = 3 eV on W)", "starting_structure": "a measured one from the Crystallography Open Database"}, "ground_state": {"method": "r²SCAN+U+rVV10", "program": "dft", "energy_above_hull_meV_per_atom": 0, "magnetic_order": "antiferromagnetic"}, "notes_on_the_results": {"notes": ["Every transition is moved down by 0.27 eV, which makes the least direct gap 1.33 eV, as in HSE06. The band gap in HSE06 is 1.18 eV, and without phonons nothing is absorbed between the two.", "The transition across r²SCAN+U+rVV10's least direct gap is forbidden or nearly so: its Kane energy 2|p|²/m is under 0.01 eV. The first transition at that point whose mean Kane energy is 1 eV or more lies 1.84 eV higher.", "Some polarisation reaches 1 per μm at 1.43 eV, but from 1.62 to 1.93 eV none does, and only at 1.95 eV do they all. The first polarisation lies along c and the last nearly perpendicular to the bc plane, 83° apart. In between, the strongest absorption falls back to 0.13 per μm, at 1.68 eV.", "Up to 8 eV, the mean ε₂, smoothed, has 6 peaks, of which the lowest in energy and the most prominent are 0.51 at 1.5 eV, 1.4 at 2.2 eV, 3.1 at 4.6 eV and 3.1 at 6.3 eV.", "Light of 589 nm lies above the direct gap, so the index there is the real part of a complex one, which we haven't tested and which can change fast with the wavelength. The mean index doesn't rise from 656 nm to 486, where it is 2.26 and 2.07, so it has no Abbe number.", "Sunlight (AM1.5G) offers 41.0 mA/cm² above the band gap of 1.18 eV, of which a film 500 nm thick on a mirror, with no reflection at its front, absorbs 23.7 by direct transitions. With only the radiative loss of a perfect absorber with that gap, a film's efficiency would be 19.0%.", "A weaker band lies below the main absorption, and the onset at 1 per μm may be either's.", "The remaining notes are on the crystal's structure and ground state.", "The crystal's structure is within 0.1 Å of space group Fm-3m.", "The crystal's relaxation began in space group Fm-3m with 9 atoms in the primitive cell, and didn't keep that symmetry.", "The gap in r²SCAN+U+rVV10 may be too narrow, but a U on Mo or W can also open a gap in a crystal that is really a metal."]}, "run_times": {"this_property": ["HSE06 single point with band energies (18 atoms, 18 k-points, bands at 7 k-points, spin-polarised): 57 s on 32 vCPUs (AMD EPYC).", "PBEsol+U single point, 2 runs (18 atoms, 4 k-points, spin-polarised): 10 to 11 s each on 4 vCPUs (AMD EPYC).", "PBEsol+U search for the lowest filling of the orbitals (18 atoms, 4 k-points, spin-polarised, light settings): 70 s on 4 vCPUs (AMD EPYC).", "HSE06 single point with band energies (18 atoms, 18 k-points, bands at 7 k-points, spin-polarised): 5.7 min on 32 vCPUs (AMD EPYC).", "r²SCAN+U+rVV10 single point with independent-particle optics, 2 runs (18 atoms, 64 k-points, spin-polarised): 44 s (1 k-point for the optics, 45 empty bands) and 32 min (110 empty bands) on 16 vCPUs (AMD EPYC).", "Together these used 12 vCPU-hours."]}}